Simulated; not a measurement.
{"layers_of": "Me-amd", "formula": "C4H9N2", "series": "Only the coverage changes.", "abbreviations": {"Me-amd": "N,N'-dimethylacetamidinate, C4H9N2"}, "face": "Ru(0001)", "about": "Part of a network of reactions for the thermal atomic layer deposition of Ru on itself. The slab was cut from the crystal at rev-vdW-DF2's lattice (a = 2.711, c = 4.276 Å), and is 6.4 Å thick, with its lowest 50% of atoms held. In rev-vdW-DF2's tests of this slab with Cl, CO and an adatom, a finer k-mesh than the energies' moved an energy of adsorption by up to 0.01 eV (0.5%), a wider cell (where the site was the same) by 0.01 eV (0.6%), and more held layers by 0.07 eV (3.3%), where the percentages are of those energies' mean size.", "method": "Plane-wave PAW DFT in our DFT code. rev-vdW-DF2 made the structures and vibrations, from starts that learned potentials proposed, and r²SCAN+rVV10, optB88-vdW and RPBE are single points on those structures. optB88-vdW is close kin to rev-vdW-DF2, so their agreement shows little. RPBE has no dispersion, so it binds large fragments too weakly, to the slab and to each other. A star marks what is adsorbed. Energies are electronic, with no zero-point energy unless they say so. PET-MAD ran with D3 dispersion. The slab is Ru100, with its lowest 50 atoms held, in a cell of 1.59 nm² by 25 Å, with a dipole correction. Its k-mesh is 2×2 shifted for structures and 3×3 shifted for energies, which are extrapolated from a Gaussian smearing of 0.2 eV. Each energy had a search for lower electronic states. rev-vdW-DF2's also tested for a magnet, and the other methods have spin only where it found one. Each layer is the lowest that was found with every copy whole and touching the slab, and with no atom of the slab over about 1.8 Å from its site. It has to repeat with the cell, so an order that doesn't fit is missed. Copies may not come within bonding distance, of about 1.25 single bonds, except by metal, Si or B atoms, or as bare P. Nothing here tests a layer against breaking up, or against a compound of the film. The cell holds only a few copies, and some counts can't pack evenly in it. So where the binding jumps, and by how much, depends on the cell as well as on the ligand. ", "known_errors": ["Against 9 binding energies of H, O and small molecules on Ru, Rh and Ir, derived from measurements, the mean absolute error was 0.33 eV (29% of the mean size) in rev-vdW-DF2, 0.49 (43%) in r²SCAN+rVV10, 0.33 (29%) in optB88-vdW and 0.29 (25%) in RPBE. In rev-vdW-DF2, all of them were too strong. RPBE's error is mostly that of NH₃ and two alkanes, which it binds too weakly or not at all. In rev-vdW-DF2, 7 differences between them of over 0.2 eV (0.61 on average) were 25% off, and 100% had the right sign. So rev-vdW-DF2 missed our pass mark (0.2 eV and 25%, with differences under 50% off and 85% right in sign). Trends between faces are barely tested. No measured case had a halogen, a precursor or a large ligand, or was on Mo or a compound.", "Against the 7 densest layers seen in vacuum on Ru and Rh, the mean absolute error was 0.10 of a layer (17% of the mean size) in rev-vdW-DF2, 0.14 (23%) in r²SCAN+rVV10, 0.10 (17%) in optB88-vdW and 0.08 (14%) in RPBE. Ours end where one more molecule binds by under 30 kT, partly at assumed temperatures, and Cl's and Br's were 56% and 31% too dense in rev-vdW-DF2, though slow sticking may limit the measured ones. Against 2 measured falls of binding with coverage on Ru, the mean absolute error was 0.18 eV (41% of the mean size) in rev-vdW-DF2, 0.15 (34%) in r²SCAN+rVV10, 0.18 (40%) in optB88-vdW and 0.07 (16%) in RPBE. So rev-vdW-DF2 met our pass mark (20% in the layers, and 0.2 eV and 50% in the falls). No measured case was of a large ligand, or on Mo or a compound.", "For 42 random fragments and faces, a search twice as long from another seed differed by 0.010 eV a copy on average over 216 counts (4% of their mean change with coverage), and 0.24 at worst, where no atom of the slab had moved by over 0.8 Å. Where one had, it was 0.037 eV a copy on average over 69 counts (11% of their mean change with coverage), and 0.23 at worst.", "In 54 random cases with no spin in the narrower cells, VASP's r²SCAN+rVV10 gave the changes in a copy's mean energy with coverage within 0.011 eV of this program's on average (2.4% of their mean size), and 0.05 eV at worst."], "search": "At each count the learned potential PET-MAD began 80 to 112 relaxations, of ordered and random arrangements and of changes to the lowest. Another learned potential also ranked the lowest, with short anneals. DFT relaxed up to 4 of each count, and a lower one may exist.", "reaction": "4 CH4(g) + 2 NH3(g) → Me-amd* + 6.5 H2(g)", "how_to_read": "A further copy's energy is the mean for those added since the row before. Structures have z from the clean slab's highest atom, and leave out H. Distances between copies leave out H.", "clean_face_in_rev-vdW-DF2": {"sides_Å": [[13.55, 0.0], [-6.78, 11.74]], "repeats_of_its_smallest_cell": 25, "work_function_eV": 5.29, "highest_atoms_Å": "Ru 0.00 1.57 -2.07; Ru -1.36 3.91 -2.07; Ru -2.71 6.26 -2.07; Ru -4.07 8.61 -2.07; Ru -5.42 10.96 -2.07; Ru 2.71 1.57 -2.07; Ru 1.35 3.91 -2.07; Ru 0.00 6.26 -2.07; Ru -1.36 8.61 -2.07; Ru -2.71 10.96 -2.07; Ru 5.42 1.57 -2.07; Ru 4.06 3.91 -2.07; Ru 2.71 6.26 -2.07; Ru 1.35 8.61 -2.07; Ru 0.00 10.96 -2.07; Ru 8.13 1.57 -2.07; Ru 6.78 3.91 -2.07; Ru 5.42 6.26 -2.07; Ru 4.06 8.61 -2.07; Ru 2.71 10.96 -2.07; Ru 10.84 1.57 -2.07; Ru 9.49 3.91 -2.07; Ru 8.13 6.26 -2.07; Ru 6.77 8.61 -2.07; Ru 5.42 10.96 -2.07; Ru 1.35 0.78 0.00; Ru 0.00 3.13 0.00; Ru -1.36 5.48 0.00; Ru -2.71 7.83 0.00; Ru -4.07 10.17 0.00; Ru 4.06 0.78 0.00; Ru 2.71 3.13 0.00; Ru 1.35 5.48 0.00; Ru 0.00 7.83 0.00; Ru -1.36 10.17 0.00; Ru 6.78 0.78 0.00; Ru 5.42 3.13 0.00; Ru 4.06 5.48 0.00; Ru 2.71 7.83 0.00; Ru 1.35 10.17 0.00; Ru 9.49 0.78 0.00; Ru 8.13 3.13 0.00; Ru 6.78 5.48 0.00; Ru 5.42 7.83 0.00; Ru 4.06 10.17 0.00; Ru 12.20 0.78 0.00; Ru 10.84 3.13 0.00; Ru 9.49 5.48 0.00; Ru 8.13 7.83 0.00; Ru 6.78 10.17 0.00"}, "layers": [{"copies": 1, "per_nm²": 0.6, "each_further_copy_eV": {"rev-vdW-DF2": 2.49, "r²SCAN+rVV10": 2.83, "optB88-vdW": 2.43, "RPBE": 4.85, "range": "2.42 eV, 77% of their mean size (0.40 eV without RPBE)", "signs": "agree"}, "in_rev-vdW-DF2": {"copies_by_their_bonds": {"H to 1 Ru; N to 1 Ru; N to 2 Ru": 1}, "bonds_to_the_slab_Å": {"H–Ru": "2.01", "N–Ru": "2.08 to 2.25"}, "mean_bader_charge_e": -0.32, "work_function_eV": 4.25, "largest_move_of_a_slab_atom_Å": 0.06, "structure_Å": "C 6.78 6.47 2.60; N 6.77 7.74 1.86; C 6.70 8.87 2.66; C 6.54 8.70 4.15; N 6.78 10.05 2.11; C 6.78 11.25 2.94"}}, {"copies": 2, "per_nm²": 1.3, "each_further_copy_eV": {"rev-vdW-DF2": 2.69, "r²SCAN+rVV10": 3.04, "optB88-vdW": 2.62, "RPBE": 5.08, "range": "2.46 eV, 73% of their mean size (0.42 eV without RPBE)", "signs": "agree"}, "mean_of_all_copies_eV": {"rev-vdW-DF2": 2.59, "r²SCAN+rVV10": 2.94, "optB88-vdW": 2.52, "RPBE": 4.97}, "in_rev-vdW-DF2": {"copies_by_their_bonds": {"N to 1 Ru; N to 2 Ru": 2}, "bonds_to_the_slab_Å": {"N–Ru": "2.08 to 2.25"}, "to_the_nearest_other_copy_Å": "4.64", "mean_bader_charge_e": -0.38, "work_function_eV": 3.5, "largest_move_of_a_slab_atom_Å": 0.07, "structure_Å": "C -4.11 11.26 2.94; N -4.07 10.06 2.11; C -4.22 8.88 2.65; C -4.57 8.72 4.11; N -4.08 7.75 1.86; C -4.08 6.48 2.62; C 2.70 8.82 2.61; N 2.69 10.09 1.86; C 2.57 11.21 2.65; C 2.23 11.06 4.11; N 2.71 12.40 2.10; C 2.69 13.60 2.94"}}, {"copies": 3, "per_nm²": 1.9, "each_further_copy_eV": {"rev-vdW-DF2": 2.89, "r²SCAN+rVV10": 3.29, "optB88-vdW": 2.71, "RPBE": 5.23, "range": "2.52 eV, 71% of their mean size (0.58 eV without RPBE)", "signs": "agree"}, "mean_of_all_copies_eV": {"rev-vdW-DF2": 2.69, "r²SCAN+rVV10": 3.05, "optB88-vdW": 2.59, "RPBE": 5.06}, "in_rev-vdW-DF2": {"copies_by_their_bonds": {"N to 1 Ru; N to 2 Ru": 2, "N to 1 Ru (×2)": 1}, "bonds_to_the_slab_Å": {"N–Ru": "2.08 to 2.26"}, "to_the_nearest_other_copy_Å": "3.58 to 3.65", "mean_bader_charge_e": -0.43, "work_function_eV": 3.1, "largest_move_of_a_slab_atom_Å": 0.07, "structure_Å": "C -0.51 4.96 2.60; N 0.60 4.33 1.87; C 1.50 3.65 2.67; C 1.18 3.44 4.12; N 2.59 3.17 2.12; C 3.60 2.53 2.95; C 4.14 11.25 2.96; N 4.09 10.06 2.12; C 4.19 8.87 2.67; C 4.49 8.71 4.14; N 4.06 7.75 1.88; C 4.03 6.48 2.62; C 7.77 2.17 2.95; N 8.29 3.28 2.15; C 8.73 4.36 2.80; C 8.51 4.49 4.29; N 9.35 5.35 2.14; C 9.83 6.49 2.92"}}, {"copies": 4, "per_nm²": 2.5, "each_further_copy_eV": {"rev-vdW-DF2": 2.91, "r²SCAN+rVV10": 3.32, "optB88-vdW": 2.7, "RPBE": 5.54, "range": "2.84 eV, 79% of their mean size (0.62 eV without RPBE)", "signs": "agree"}, "mean_of_all_copies_eV": {"rev-vdW-DF2": 2.75, "r²SCAN+rVV10": 3.12, "optB88-vdW": 2.62, "RPBE": 5.18}, "in_rev-vdW-DF2": {"copies_by_their_bonds": {"N to 1 Ru (×2)": 2, "N to 1 Ru; N to 2 Ru": 2}, "bonds_to_the_slab_Å": {"N–Ru": "2.08 to 2.32"}, "to_the_nearest_other_copy_Å": "3.28 to 3.67", "mean_bader_charge_e": -0.46, "work_function_eV": 2.81, "largest_move_of_a_slab_atom_Å": 0.09, "structure_Å": "C -2.85 2.13 2.96; N -2.38 3.25 2.17; C -1.86 4.30 2.82; C -1.86 4.33 4.34; N -1.34 5.34 2.15; C -0.73 6.41 2.93; C 0.81 11.92 2.63; N 1.91 11.30 1.89; C 2.82 10.62 2.67; C 2.50 10.34 4.12; N 3.95 10.21 2.13; C 4.98 9.61 2.97; C -5.95 13.38 2.96; N -5.35 12.32 2.16; C -4.84 11.26 2.81; C -5.02 11.15 4.31; N -4.20 10.29 2.15; C -3.59 9.22 2.93; C 4.47 2.55 2.93; N 5.51 3.17 2.11; C 6.44 3.90 2.68; C 6.39 4.25 4.14; N 7.46 4.39 1.89; C 8.51 5.10 2.65"}}, {"copies": 5, "per_nm²": 3.1, "each_further_copy_eV": {"rev-vdW-DF2": 3.17, "r²SCAN+rVV10": 3.48, "optB88-vdW": 2.96, "RPBE": 6.35, "range": "3.39 eV, 85% of their mean size (0.52 eV without RPBE)", "signs": "agree"}, "mean_of_all_copies_eV": {"rev-vdW-DF2": 2.83, "r²SCAN+rVV10": 3.19, "optB88-vdW": 2.68, "RPBE": 5.41}, "in_rev-vdW-DF2": {"copies_by_their_bonds": {"N to 1 Ru (×2)": 3, "N to 1 Ru; N to 2 Ru": 2}, "bonds_to_the_slab_Å": {"N–Ru": "2.09 to 2.34"}, "to_the_nearest_other_copy_Å": "3.06 to 3.26", "mean_bader_charge_e": -0.48, "work_function_eV": 2.63, "largest_move_of_a_slab_atom_Å": 0.08, "structure_Å": "C 4.07 8.98 2.90; N 3.70 10.16 2.14; C 3.17 11.19 2.81; C 2.97 11.07 4.31; N 2.81 12.31 2.17; C 2.33 13.43 2.98; C -0.37 11.06 2.85; N -1.03 9.99 2.12; C -1.02 8.78 2.65; C -0.50 8.53 4.05; N -1.39 7.71 1.89; C -1.40 6.42 2.60; C 6.29 3.84 2.94; N 5.46 2.93 2.16; C 4.68 2.06 2.82; C 4.58 2.14 4.33; N 4.01 1.11 2.16; C 3.21 0.19 2.96; C -1.11 2.80 2.95; N 0.01 3.27 2.13; C 1.00 3.92 2.70; C 1.05 4.14 4.20; N 2.02 4.41 1.91; C 3.08 5.09 2.66; C 8.56 6.96 2.99; N 8.01 8.03 2.17; C 7.58 9.13 2.80; C 7.83 9.27 4.29; N 6.97 10.11 2.13; C 6.48 11.27 2.85"}}, {"copies": 6, "per_nm²": 3.8, "each_further_copy_eV": {"rev-vdW-DF2": 3.76, "r²SCAN+rVV10": 4.03, "optB88-vdW": 3.62, "RPBE": 7.64, "range": "4.02 eV, 84% of their mean size (0.41 eV without RPBE)", "signs": "agree"}, "mean_of_all_copies_eV": {"rev-vdW-DF2": 2.99, "r²SCAN+rVV10": 3.33, "optB88-vdW": 2.84, "RPBE": 5.78}, "in_rev-vdW-DF2": {"copies_by_their_bonds": {"N to 1 Ru (×2)": 3, "H to 1 Ru; N to 1 Ru; N to 2 Ru": 3}, "bonds_to_the_slab_Å": {"H–Ru": "2.00 to 2.02", "N–Ru": "2.10 to 2.38"}, "to_the_nearest_other_copy_Å": "2.99 to 3.13", "mean_bader_charge_e": -0.5, "work_function_eV": 2.38, "largest_move_of_a_slab_atom_Å": 0.09, "structure_Å": "C -2.79 11.38 2.96; N -2.93 12.58 2.15; C -3.07 13.74 2.80; C -3.03 13.75 4.31; N -3.30 14.85 2.09; C -3.32 16.10 2.81; C 3.73 8.33 2.96; N 2.77 7.60 2.16; C 1.85 6.89 2.80; C 1.82 6.91 4.32; N 1.00 6.13 2.09; C -0.09 5.50 2.81; C -3.50 7.21 3.03; N -2.56 7.89 2.16; C -1.56 8.55 2.72; C -1.53 8.68 4.23; N -0.62 9.13 1.91; C 0.47 9.80 2.62; C 6.64 6.46 3.02; N 6.76 5.30 2.15; C 6.81 4.11 2.72; C 6.82 4.00 4.23; N 6.91 3.00 1.92; C 6.98 1.73 2.62; C 3.47 11.95 2.61; N 4.59 11.33 1.91; C 5.57 10.82 2.72; C 5.43 10.79 4.23; N 6.64 10.29 2.16; C 7.70 9.83 3.03; C -3.64 3.77 2.97; N -2.54 3.29 2.16; C -1.46 2.84 2.80; C -1.46 2.81 4.31; N -0.38 2.49 2.09; C 0.71 1.87 2.81"}}, {"copies": 7, "per_nm²": 4.4, "each_further_copy_eV": {"rev-vdW-DF2": 7.6, "r²SCAN+rVV10": 7.85, "optB88-vdW": 7.42, "RPBE": 11.25, "range": "3.83 eV, 45% of their mean size (0.43 eV without RPBE)", "signs": "agree"}, "mean_of_all_copies_eV": {"rev-vdW-DF2": 3.64, "r²SCAN+rVV10": 3.98, "optB88-vdW": 3.49, "RPBE": 6.56}, "in_rev-vdW-DF2": {"copies_by_their_bonds": {"N to 1 Ru (×2)": 6, "H to 1 Ru (×2); N to 1 Ru": 1}, "bonds_to_the_slab_Å": {"H–Ru": "1.85 to 1.91", "N–Ru": "2.06 to 2.29"}, "to_the_nearest_other_copy_Å": "2.78 to 2.93", "mean_bader_charge_e": -0.47, "work_function_eV": 2.68, "largest_move_of_a_slab_atom_Å": 0.18, "structure_Å": "C 8.30 1.96 2.86; N 8.58 3.18 2.14; C 8.87 4.30 2.80; C 8.71 4.40 4.30; N 9.25 5.38 2.12; C 9.60 6.55 2.89; C 1.19 3.49 2.59; N 2.52 3.41 2.05; C 3.58 3.63 2.80; C 3.45 3.91 4.29; N 4.80 3.66 2.24; C 5.87 3.86 3.20; C 2.86 6.59 2.81; N 2.39 7.73 2.07; C 1.74 8.69 2.74; C 1.46 8.56 4.22; N 1.29 9.76 2.09; C 0.45 10.66 2.85; C -5.61 9.14 2.23; N -4.32 9.63 2.35; C -3.74 9.51 3.59; C -4.61 9.23 4.82; N -2.45 9.62 3.77; C -1.93 9.57 5.12; C 4.89 0.85 3.01; N 3.73 0.74 2.16; C 2.56 0.64 2.78; C 2.49 0.63 4.30; N 1.42 0.60 2.09; C 0.22 0.40 2.85; C 5.95 6.81 2.84; N 5.41 7.92 2.10; C 4.95 8.96 2.81; C 5.09 8.98 4.32; N 4.37 9.98 2.19; C 3.81 10.99 3.07; C -0.75 6.81 2.75; N -1.25 5.65 2.06; C -1.54 4.58 2.79; C -1.27 4.65 4.29; N -2.01 3.48 2.21; C -2.29 2.37 3.10"}}], "denser_layers": "With 8 copies DFT's relaxations left no such layer: a copy rose out of contact with the slab (1 start). Beyond 6 in the cell further copies bind over 3.5 eV more weakly than a lone one in rev-vdW-DF2, so those rows are forced packings. A real layer may saturate well before that.", "whether_the_methods_agree_on_further_copies": {"margin_eV": 0.05, "on_each_member's_sign": {"agree": 7, "disagree": 0}, "on_each_pair's_order": {"agree": 20, "disagree": 0, "too_close_to_tell": 1}}, "run_times": ["a search for a fragment's layers with the learned potential PET-MAD (220 atoms): 5,787 s on 16 vCPUs (AMD EPYC).", "anneals by molecular dynamics, and relaxations with a learned potential, and not DFT, 8 runs (115 to 220 atoms): 125 to 144 s each on one shared H100.", "relaxations with a learned potential, and not DFT, 8 runs (115 to 220 atoms): 2 to 4 s each on one shared H100.", "rev-vdW-DF2 relaxation of a slab in our DFT code, 29 runs (100 to 220 atoms): 72 to 1,522 s each on 16 vCPUs (AMD EPYC).", "rev-vdW-DF2 single point on a slab in our DFT code, with a search for lower electronic states, 8 runs (100 to 190 atoms): 47 to 983 s each on 16 vCPUs (AMD EPYC).", "r²SCAN+rVV10 single point on a slab in our DFT code, with a search for lower electronic states, 7 runs (100 to 190 atoms): 266 to 447 s each on 16 vCPUs (AMD EPYC).", "optB88-vdW single point on a slab in our DFT code, with a search for lower electronic states, 7 runs (100 to 190 atoms): 78 to 139 s each on 16 vCPUs (AMD EPYC).", "RPBE single point on a slab in our DFT code, with a search for lower electronic states, 7 runs (100 to 190 atoms): 54 to 86 s each on 16 vCPUs (AMD EPYC).", "rev-vdW-DF2 single point on a slab in our DFT code, with a search for lower electronic states (205 atoms): 401 s on 32 vCPUs (AMD EPYC).", "r²SCAN+rVV10 single point on a slab in our DFT code, with a search for lower electronic states (205 atoms): 203 s on 32 vCPUs (AMD EPYC).", "optB88-vdW single point on a slab in our DFT code, with a search for lower electronic states (205 atoms): 68 s on 32 vCPUs (AMD EPYC).", "RPBE single point on a slab in our DFT code, with a search for lower electronic states (205 atoms): 45 s on 32 vCPUs (AMD EPYC)."]}